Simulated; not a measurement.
{"formula": "Pr5Zr3Ni16As12", "space_group": "P-62m", "property": "electric field gradients and quadrupole couplings", "method": {"name": "r²SCAN", "program": "our DFT code", "known_error": "In our tests on 74 crystals, 83 quadrupole couplings of various elements lay typically 10% from the measured ones, and within 25% four times in five, though small ones can be far off."}, "notes": ["The gradients are for atoms at rest. Vzz is the tensor's principal value of largest size. A coupling is the size of eQVzz/h, for the isotope's tabulated quadrupole moment Q (Stone, IAEA, INDC(NDS)-0833, 2021). A site's number counts its element's sites in the structure's order.", "The gradient at Ni1, Ni2, Ni3 and Ni4 is less sure than the known error says. In our repeats of gradients over 0.3 × 10²¹ V/m² that passed our other checks, our DFT code's and VASP's sizes differed by over a quarter at 17 of 48 sites of Ni and 12 of 44 of Ir, against 4% of all others.", "In our tests on five metals of lanthanides with 4f in the core, each relaxed in both codes, our DFT code's and VASP's gradients at atoms other than the lanthanide and Pt differed by up to a quarter, and small ones and their asymmetries by more.", "Any hyperfine field from the 4f moments of Pr is left out.", "The remaining notes are on the crystal's structure and ground state.", "Pr is calculated as trivalent, with its 4f electrons held in the core, so their moment and levels are left out. Its PAW file is pslibrary's, regenerated with an added f projector that was set by agreement with VASP."], "caution": "Some of these results are doubtful; see the notes after them.", "structure": {"cell": {"a": 12.789, "c": 4.009}, "sites": [["Pr", "2c", "1/3", "2/3", 0], ["Pr", "3g", 0.1902, 0, 0.5], ["Zr", "3f", 0.5741, 0, 0], ["Ni", "1a", 0, 0, 0], ["Ni", "3g", 0.7249, 0, 0.5], ["Ni", "6j", 0.1877, 0.808, 0], ["Ni", "6k", 0.1179, 0.488, 0.5], ["As", "3f", 0.3663, 0, 0], ["As", "3f", 0.8196, 0, 0], ["As", "6k", 0.1727, 0.7004, 0.5]], "relaxed_in": "r²SCAN", "starting_structure": "a calculated one from the Materials Project"}, "values": {"sites": {"Pr1": {"Vzz_1e21_V_per_m2": null}, "Pr2": {"Vzz_1e21_V_per_m2": null}, "Zr": {"Vzz_1e21_V_per_m2": -4.4, "asymmetry": 0.27, "isotope": "91Zr", "quadrupole_coupling_size_MHz": 18.7, "highest_NQR_line_MHz": 5.54}, "Ni1": {"Vzz_1e21_V_per_m2": 1.95, "asymmetry": 0.0, "isotope": "61Ni", "quadrupole_coupling_size_MHz": 7.63, "highest_NQR_line_MHz": 3.82}, "Ni2": {"Vzz_1e21_V_per_m2": -1.64, "asymmetry": 0.39, "isotope": "61Ni", "quadrupole_coupling_size_MHz": 6.43, "highest_NQR_line_MHz": 3.3}, "Ni3": {"Vzz_1e21_V_per_m2": 1.09, "asymmetry": 0.99, "isotope": "61Ni", "quadrupole_coupling_size_MHz": 4.26, "highest_NQR_line_MHz": 2.45}, "Ni4": {"Vzz_1e21_V_per_m2": -1.12, "asymmetry": 0.93, "isotope": "61Ni", "quadrupole_coupling_size_MHz": 4.37, "highest_NQR_line_MHz": 2.48}, "As1": {"Vzz_1e21_V_per_m2": -10.2, "asymmetry": 0.36, "Vzz_axis": "at right angles to c (towards a neighbouring Zr)", "isotope": "75As", "quadrupole_coupling_size_MHz": 76.3, "highest_NQR_line_MHz": 39.0}, "As2": {"Vzz_1e21_V_per_m2": -5.28, "asymmetry": 0.66, "Vzz_axis": "along c", "isotope": "75As", "quadrupole_coupling_size_MHz": 39.7, "highest_NQR_line_MHz": 21.2}, "As3": {"Vzz_1e21_V_per_m2": 3.12, "asymmetry": 0.49, "Vzz_axis": "at right angles to c", "isotope": "75As", "quadrupole_coupling_size_MHz": 23.5, "highest_NQR_line_MHz": 12.2}}}, "ground_state": {"method": "r²SCAN", "program": "our DFT code", "energy_above_hull_meV_per_atom": 0, "magnetic_order_without_4f_moments": "none"}, "notes_on_the_results": {"notes": ["In 10²¹ V/m², Vzz comes out as −0.19 (asymmetry 0.00) at Pr1 and +2.77 (asymmetry 0.55) at Pr2. That isn't given as a value, since the 4f electrons are frozen as a round shell, which leaves out their own gradient.", "By Löwdin's projections, As1's p orbital along the axis of Vzz holds 1.35 electrons, and the two across it 1.31 each on average; As2's p orbital along the axis of Vzz holds 1.35 electrons, and the two across it 1.29 each on average; As3's p orbital along the axis of Vzz holds 1.30 electrons, and the two across it 1.32 each on average. These counts move charge from anions to cations, so they compare only between sites with like neighbours, and to about 0.03 electron. In our tests an imbalance of under 0.2 electron followed the gradient poorly.", "At Zr, Ni1, Ni2, Ni3 and Ni4, a coarser mesh of k-points may change the gradient by up to a quarter, or by 0.04 × 10²¹ V/m² where it is small.", "Where the asymmetry is near 1, Vzz's sign and axis say little."]}, "run_times": {"this_property": ["Our DFT code, r²SCAN single point with electric field gradients, 2 runs (36 atoms): 2.1 min (160 k-points) and 3.7 min (208 k-points) on 16 vCPUs (Intel Xeon).", "Our DFT code, r²SCAN single point (36 atoms, 192 k-points): 3.9 min on 16 vCPUs (Intel Xeon).", "Together these used 2.6 vCPU-hours."]}}